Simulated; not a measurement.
{"material": "amorphous SiO₂/largely crystalline HfO₂ with an oxide layer of 50% Ce and 50% Sn", "family": "dipole layers between amorphous silica and largely crystalline hafnia", "design": {"dopant": "Sn", "codopant": "Ce", "share": 50}, "added_cations_1e14_per_cm2": {"Ce": 3.63, "Sn": 3.63}, "method": "Learned potentials made this structure. NEP89 quenched the two films, and PET-MAD relaxed them, and then, with every mass set to 25 u, melted the middle of the stack at 5000 K, held it at 3200 K for 4.5 ps, cooled it to 1400 K in 9 ps and then to 100 K, and relaxed it. r²SCAN at 500 eV (PAW, Γ point, dipole correction) then relaxed it for up to 12 steps, towards 0.12 eV/Å. Atoms tagged 0 stayed where the potentials put them, and those tagged 2 moved as one body. The undoped stacks' and crystalline oxides' values were calculated beforehand in the DFT code, with the same PAW files. A threshold shift is the vacuum step of a blank, which is the same stack with a layer of HfO₂, less this stack's.", "check_against_measurements": "This method missed its check: for six elements, differences between mean shifts were 0.32 V off, where 0.25 was allowed and predicting no change gives 0.44. That supports a large change's direction, and not its size. The other quantities are unchecked. No measured shift was compared for Ce. No measured shift was compared for Sn.", "limits": "There is no silicon channel, gate metal or fixed charge, and the layer was put at the interface by hand. The potentials have no explicit long-range electrostatics. PET-MAD's energies favour large dipoles more than r²SCAN's do, so it probably exaggerates differences between layers. The slab's free faces can set its gap. The melt's height is fixed by an assumed volume for each oxide, which the added thickness mostly repeats.", "note": "This is one small glass. Its step scatters from glass to glass by 0.6 to 1.2 V, depending on the layer, so only the mean of many is a prediction. A state's shares are as the DFT code divides it among the atoms, and another division would give other shares.", "zero_of_the_shifts": "The blank only adds HfO₂ to HfO₂, which should shift nothing, yet its vacuum step lies 0.26 ± 0.05 V from that of the stack with no layer, for an unknown cause. So the zero of these shifts is unsure by about that much, and those from the blank were mostly more negative than the measured ones.", "threshold_shift_of_all_cells_V": {"mean": -0.331, "standard_error": 0.055, "cells": 119, "mean_from_the_stack_with_no_layer": -0.073}, "r2SCAN": {"vacuum_step_hafnia_less_silica_eV": -0.867, "slab_gap_eV": 1.231, "highest_filled_state_shares": {"O": 0.95, "Si": 0.0, "Hf": 0.05, "Ce": 0.0, "Sn": 0.0}, "lowest_empty_state_shares": {"O": 0.03, "Si": 0.0, "Hf": 0.0, "Ce": 0.96, "Sn": 0.0}, "threshold_shift_V": -0.101, "largest_force_left_eV_per_angstrom": 0.304, "dopants": {"Ce": {"effective_coordination_number": 4.79, "oxygen_bond_angstrom": 2.23, "share_of_its_oxygens_on_Si": 0.21, "share_of_its_oxygens_on_Hf": 0.68}, "Sn": {"effective_coordination_number": 5.38, "oxygen_bond_angstrom": 2.055, "share_of_its_oxygens_on_Si": 0.1, "share_of_its_oxygens_on_Hf": 0.81}}, "Si_O_Si_bridges": 45, "oxygens_on_one_Si": 6, "O_O_bonds": 0}, "structure_from_the_learned_potentials": {"cell_angstrom": [10.5, 10.5, 30.0], "elements": "O O O Si O O Si O O Si Si Si O O Si Si O Si O Si O Si Si Si O O Si O Si O O O Si Si O O Si O O Si O O Si O O O O O O O O O O Si O Si Si O O Si O O O O O O O O Si O O O O Hf Hf O O O O O O O O Hf Hf O O Hf O O O Hf O O O O Hf Hf O O O O Hf O Hf O O O Hf O Hf Hf O O O O O Hf Hf Hf O O O Hf Hf O O Hf O Hf O O O Hf O Hf O O O O Hf O Hf O O O O Ce Sn Ce O O O Sn O Sn O O Ce O O Ce O Sn O O O O", "tags": "011011110011110001000010000011011101011110111101000011001110011110001010212112212221211212111111112222111222212212111221122122111222221121122211111111111111111111111111", "positions_angstrom": [[9.99, 1.163, 5.612], [6.98, 1.261, 11.019], [3.608, 5.421, 13.051], [6.334, 0.602, 7.402], [10.237, 8.076, 9.523], [7.725, 3.745, 10.493], [9.518, 1.131, 13.452], [1.675, 8.797, 10.965], [8.33, 4.993, 8.105], [7.31, 4.896, 9.369], [0.244, 1.481, 9.385], [4.626, 8.365, 10.24], [8.354, 9.413, 10.792], [9.052, 2.114, 12.243], [10.016, 8.405, 7.993], [2.273, 7.023, 7.222], [2.165, 5.665, 6.324], [6.833, 6.954, 11.64], [5.89, 4.426, 8.688], [10.462, 2.546, 6.401], [2.137, 4.033, 8.394], [7.879, 7.685, 6.179], [1.389, 2.036, 12.07], [8.198, 4.75, 6.488], [9.816, 9.944, 7.492], [5.176, 10.099, 6.85], [4.969, 8.501, 7.072], [7.59, 0.715, 6.384], [7.618, 2.615, 11.665], [7.33, 6.283, 10.212], [8.616, 7.689, 7.616], [0.69, 2.431, 10.634], [0.64, 7.575, 10.754], [8.941, 8.816, 12.168], [2.608, 6.528, 8.747], [10.145, 7.726, 12.037], [9.007, 10.452, 6.167], [6.514, 5.719, 12.613], [2.437, 0.848, 11.684], [7.872, 0.279, 10.084], [0.606, 1.362, 13.316], [3.49, 7.952, 6.628], [3.382, 4.106, 12.136], [7.764, 7.846, 12.73], [9.266, 0.974, 9.733], [2.997, 5.737, 16.227], [8.546, 9.016, 5.415], [4.445, 2.932, 12.271], [6.987, 0.029, 8.767], [0.841, 7.789, 7.271], [8.214, 6.169, 5.645], [1.482, 3.083, 6.041], [3.275, 4.551, 10.584], [3.685, 7.061, 12.819], [6.249, 7.796, 6.334], [5.566, 3.624, 7.289], [2.212, 5.212, 9.59], [6.938, 3.021, 13.082], [1.416, 0.325, 9.335], [2.477, 4.132, 6.809], [10.492, 2.224, 7.984], [5.587, 0.256, 13.752], [3.776, 7.295, 11.176], [3.882, 9.813, 10.231], [1.97, 3.44, 12.625], [5.664, 2.043, 7.602], [4.088, 3.887, 6.661], [4.992, 8.235, 8.661], [2.348, 10.204, 10.546], [6.736, 4.058, 6.241], [1.068, 5.993, 10.551], [9.41, 3.754, 6.058], [3.537, 0.484, 22.571], [9.176, 7.582, 16.916], [2.125, 5.74, 23.056], [2.229, 5.512, 20.887], [5.155, 4.503, 19.813], [8.746, 2.242, 24.536], [8.747, 9.238, 24.537], [0.231, 7.883, 15.625], [1.01, 0.491, 22.771], [6.261, 3.992, 22.771], [0.688, 9.241, 24.583], [6.342, 5.896, 19.014], [10.041, 0.49, 24.163], [10.061, 2.28, 20.594], [2.308, 7.115, 18.61], [2.126, 9.24, 23.056], [2.256, 3.938, 18.752], [8.746, 5.742, 24.538], [6.442, 0.639, 16.26], [8.891, 4.011, 20.437], [7.567, 2.248, 20.983], [2.221, 2.213, 20.886], [7.493, 5.85, 20.905], [0.111, 0.157, 19.298], [1.04, 5.678, 19.179], [8.871, 0.606, 20.38], [8.789, 7.485, 22.578], [3.496, 9.238, 24.529], [8.789, 0.486, 22.58], [0.687, 2.241, 24.584], [8.371, 0.902, 16.736], [8.043, 6.998, 18.572], [3.423, 3.937, 20.488], [6.262, 0.493, 22.77], [3.536, 3.988, 22.573], [1.008, 3.99, 22.768], [4.789, 7.49, 24.158], [7.854, 1.192, 18.725], [7.377, 9.242, 23.064], [2.124, 2.242, 23.055], [10.24, 3.98, 18.83], [5.935, 2.241, 24.584], [10.108, 4.715, 14.822], [8.903, 1.436, 14.875], [10.049, 5.762, 20.593], [4.788, 0.49, 24.156], [10.041, 3.99, 24.162], [0.903, 2.164, 19.046], [3.876, 2.144, 15.462], [1.011, 7.49, 22.77], [6.262, 7.492, 22.772], [6.173, 2.457, 19.383], [4.789, 3.99, 24.157], [5.936, 5.74, 24.585], [7.515, 4.011, 18.98], [4.279, 4.109, 16.446], [5.18, 0.439, 19.127], [7.376, 2.242, 23.062], [3.494, 2.239, 24.526], [3.496, 5.742, 24.528], [0.689, 5.739, 24.582], [10.041, 7.49, 24.162], [10.403, 7.877, 19.07], [3.971, 7.352, 17.436], [3.538, 7.486, 22.571], [4.969, 2.757, 17.772], [2.611, 1.05, 18.662], [8.786, 3.989, 22.58], [7.376, 5.741, 23.064], [5.936, 9.243, 24.584], [3.615, 0.656, 20.422], [5.084, 7.412, 19.032], [5.402, 5.624, 17.192], [7.822, 6.943, 15.588], [0.015, 5.839, 17.205], [6.296, 9.038, 14.685], [1.52, 9.088, 18.996], [7.462, 5.012, 14.503], [9.172, 10.036, 13.185], [7.921, 3.773, 16.208], [8.724, 9.508, 16.782], [8.854, 7.406, 20.436], [2.27, 7.511, 13.452], [9.809, 3.98, 16.72], [5.477, 4.053, 14.899], [5.022, 8.744, 16.312], [4.378, 0.533, 17.09], [2.406, 9.486, 20.742], [10.284, 2.068, 17.205], [1.192, 6.303, 14.879], [2.873, 9.249, 17.515], [5.234, 2.205, 13.918], [4.916, 7.748, 13.623], [8.098, 9.237, 20.801], [4.77, 2.276, 20.823], [6.005, 8.242, 11.059]]}, "structure_after_r2SCAN": {"cell_angstrom": [10.5, 10.5, 30.0], "elements": "O O O Si O O Si O O Si Si Si O O Si Si O Si O Si O Si Si Si O O Si O Si O O O Si Si O O Si O O Si O O Si O O O O O O O O O O Si O Si Si O O Si O O O O O O O O Si O O O O Hf Hf O O O O O O O O Hf Hf O O Hf O O O Hf O O O O Hf Hf O O O O Hf O Hf O O O Hf O Hf Hf O O O O O Hf Hf Hf O O O Hf Hf O O Hf O Hf O O O Hf O Hf O O O O Hf O Hf O O O O Ce Sn Ce O O O Sn O Sn O O Ce O O Ce O Sn O O O O", "tags": "011011110011110001000010000011011101011110111101000011001110011110001010212112212221211212111111112222111222212212111221122122111222221121122211111111111111111111111111", "positions_angstrom": [[9.99, 1.163, 5.612], [6.939, 1.328, 10.995], [3.377, 5.506, 13.076], [6.334, 0.602, 7.402], [10.195, 8.095, 9.534], [7.73, 3.813, 10.523], [9.458, 1.121, 13.362], [1.667, 8.834, 10.907], [8.33, 4.993, 8.105], [7.31, 4.896, 9.369], [0.222, 1.485, 9.378], [4.582, 8.419, 10.219], [8.289, 9.428, 10.778], [9.01, 2.13, 12.179], [10.016, 8.405, 7.993], [2.273, 7.023, 7.222], [2.165, 5.665, 6.324], [6.751, 7.012, 11.476], [5.89, 4.426, 8.688], [10.462, 2.546, 6.401], [2.137, 4.033, 8.394], [7.879, 7.685, 6.179], [1.361, 2.026, 12.043], [8.198, 4.75, 6.488], [9.816, 9.944, 7.492], [5.176, 10.099, 6.85], [4.969, 8.501, 7.072], [7.59, 0.715, 6.384], [7.569, 2.675, 11.68], [7.309, 6.351, 10.094], [8.616, 7.689, 7.616], [0.668, 2.44, 10.614], [0.632, 7.615, 10.741], [8.865, 8.807, 12.135], [2.608, 6.528, 8.747], [10.168, 7.812, 12.063], [9.007, 10.452, 6.167], [6.183, 5.796, 12.345], [2.442, 0.874, 11.65], [7.839, 0.322, 10.089], [0.556, 1.267, 13.233], [3.49, 7.952, 6.628], [3.276, 4.161, 12.168], [7.771, 7.692, 12.609], [9.253, 0.968, 9.732], [2.379, 6.242, 15.936], [8.546, 9.016, 5.415], [4.41, 3.066, 12.321], [6.987, 0.029, 8.767], [0.841, 7.789, 7.271], [8.214, 6.169, 5.645], [1.482, 3.083, 6.041], [3.214, 4.585, 10.61], [3.572, 7.13, 12.828], [6.249, 7.796, 6.334], [5.566, 3.624, 7.289], [2.178, 5.22, 9.584], [6.902, 3.158, 13.076], [1.398, 0.344, 9.298], [2.477, 4.132, 6.809], [10.492, 2.224, 7.984], [5.318, 0.411, 13.498], [3.754, 7.36, 11.188], [3.856, 9.863, 10.155], [1.884, 3.436, 12.62], [5.664, 2.043, 7.602], [4.088, 3.887, 6.661], [4.992, 8.235, 8.661], [2.333, 10.248, 10.503], [6.736, 4.058, 6.241], [1.031, 6.027, 10.538], [9.41, 3.754, 6.058], [2.85, 1.122, 22.271], [8.621, 8.256, 16.728], [1.438, 6.379, 22.756], [1.591, 6.154, 20.595], [4.519, 5.141, 19.538], [8.059, 2.88, 24.235], [8.061, 9.876, 24.236], [-0.281, 8.568, 15.481], [0.323, 1.13, 22.47], [5.574, 4.631, 22.471], [0.001, 9.88, 24.282], [5.691, 6.507, 18.692], [9.355, 1.129, 23.863], [9.395, 2.906, 20.33], [1.66, 7.741, 18.286], [1.439, 9.879, 22.756], [1.576, 4.547, 18.522], [8.06, 6.381, 24.238], [5.934, 1.566, 15.739], [8.209, 4.645, 20.141], [6.89, 2.887, 20.662], [1.593, 2.819, 20.6], [6.825, 6.47, 20.594], [-0.546, 0.76, 19.031], [0.415, 6.305, 18.93], [8.213, 1.24, 20.096], [8.102, 8.124, 22.278], [2.809, 9.877, 24.229], [8.103, 1.125, 22.28], [0.0, 2.88, 24.284], [7.816, 1.626, 16.427], [7.394, 7.625, 18.3], [2.792, 4.566, 20.205], [5.575, 1.132, 22.47], [2.849, 4.626, 22.272], [0.321, 4.629, 22.468], [4.102, 8.129, 23.857], [7.225, 1.792, 18.413], [6.69, 9.88, 22.763], [1.437, 2.88, 22.755], [9.586, 4.602, 18.584], [5.248, 2.88, 24.284], [9.514, 5.265, 14.579], [8.818, 1.533, 14.733], [9.385, 6.415, 20.298], [4.102, 1.128, 23.856], [9.355, 4.629, 23.862], [0.29, 2.782, 18.838], [3.416, 2.614, 15.172], [0.324, 8.129, 22.47], [5.576, 8.131, 22.472], [5.524, 3.077, 19.049], [4.102, 4.629, 23.857], [5.249, 6.379, 24.285], [6.861, 4.634, 18.648], [3.77, 4.674, 16.034], [4.532, 1.054, 18.782], [6.689, 2.88, 22.762], [2.807, 2.877, 24.226], [2.809, 6.38, 24.227], [0.002, 6.378, 24.282], [9.354, 8.128, 23.862], [9.739, 8.523, 18.745], [3.334, 7.944, 17.116], [2.851, 8.125, 22.271], [4.232, 3.41, 17.496], [1.968, 1.606, 18.387], [8.1, 4.628, 22.28], [6.69, 6.38, 22.764], [5.249, 9.882, 24.284], [2.989, 1.26, 20.141], [4.407, 8.004, 18.712], [4.794, 6.22, 16.857], [7.377, 7.394, 15.422], [-0.558, 6.429, 16.916], [5.964, 9.36, 14.642], [0.876, 9.726, 18.682], [7.117, 5.402, 14.277], [9.024, 10.035, 13.153], [7.573, 3.859, 15.977], [7.797, 10.058, 16.415], [8.178, 8.035, 20.154], [2.157, 7.71, 13.369], [9.341, 4.54, 16.503], [5.264, 4.395, 14.775], [4.446, 9.411, 16.126], [3.637, 1.12, 16.798], [1.748, 10.099, 20.432], [9.871, 2.656, 16.963], [0.622, 6.954, 14.676], [2.186, 9.847, 17.151], [5.196, 2.392, 13.995], [4.788, 7.736, 13.71], [7.434, 9.866, 20.493], [4.125, 2.896, 20.49], [5.965, 8.36, 11.041]]}, "run_times": ["melt and quench of 2 cells with the learned potential PET-MAD, 64 runs (168 atoms): 2,200 to 5,643 s each on 4 vCPUs (AMD EPYC, Intel Xeon).", "r²SCAN relaxation, 127 runs (168 atoms): 482 to 7,716 s each on 16 vCPUs (AMD EPYC, Intel Xeon).", "HSE06 single point, 4 runs (168 atoms): 494 to 1,278 s each on 16 vCPUs (AMD EPYC, Intel Xeon)."]}